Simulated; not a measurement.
{"formula": "YRu2GeP", "space_group": "I4mm", "property": "relaxed structure and formation energy", "method": {"name": "r²SCAN", "program": "dft", "known_error": "On compounds other than oxides and halides in our tests, it missed measured formation enthalpies by 0.06 eV per atom and volumes by 1.6% on average. Its competing phases and elements may have used one too. Put on one zero, their energies agreed within 0.13 meV per atom in nine of ten, but about one magnetic run in fifty ended in another state."}, "notes": ["A learned potential took the relaxation's first steps, and DFT finished it. No distortion of lower symmetry was looked for, except any that an order of spins or orbitals brings, so the crystal may be unstable against one.", "The hull is built from a list of measured and predicted phases of these elements, in the same method. Most of those were relaxed by a learned potential and then loosely by DFT, which in a few left the potential's cell as it was.", "In our tests the cohesive energies of 22 transition metals missed by 0.4 eV per atom on average, and a compound carries its elements' errors in proportion.", "The states at the Fermi level are averaged over about 0.1 eV.", "Our list of phases has no other structure of this formula, so none was compared."], "structure": {"cell": {"a": 4.126, "c": 9.725}, "sites": [["Y", "2a", 0, 0, 0], ["Ru", "4b", 0, 0.5, 0.2408], ["Ge", "2a", 0, 0, 0.3755], ["P", "2a", 0, 0, 0.6332]], "relaxed_in": "r²SCAN", "before_relaxation": {"source": "a calculated one from the Open Quantum Materials Database", "space_group": "I4mm", "cell": {"a": 4.16, "c": 9.77}, "sites": [["Y", "2a", 0, 0, 0], ["Ru", "4b", 0, 0.5, 0.2413], ["Ge", "2a", 0, 0, 0.3773], ["P", "2a", 0, 0, 0.6339]]}}, "values": {"formation_energy_eV_per_atom": -0.969, "energy_above_hull_meV_per_atom": 0, "cohesive_energy_eV_per_atom": 5.76, "band_gap_eV": 0.0, "states_at_fermi_level_per_eV_per_atom": 0.32, "unenhanced_sommerfeld_coefficient_mJ_per_K2_per_mol_of_atoms": 0.76, "density_g_per_cm3": 7.92, "volume_Å3_per_atom": 16.55, "magnetic_order": "none", "dimensions_of_bonding": 3, "is_polar": true, "nearest_neighbours_Å": {"Ru–P": 2.31, "Ru–Ge": 2.44, "Y–Ru": 3.12}, "neighbours": {"Y": "8 Ru (4 at 3.12 and 4 at 3.26 Å), 4 Ge at 3.16 Å and 4 P at 3.19 Å [1 more P at 3.57 Å]", "Ru": "2 P at 2.31 Å, 2 Ge at 2.44 Å, 4 Ru at 2.92 Å and 4 Y (2 at 3.12 and 2 at 3.26 Å)", "Ge": "4 Ru at 2.44 Å, 1 P at 2.51 Å and 4 Y at 3.16 Å [1 more Y at 3.65 Å]", "P": "4 Ru at 2.31 Å, 1 Ge at 2.51 Å and 4 Y at 3.19 Å"}, "lowest_mixture_of_other_formulas": [{"formula": "Y2Ru4Ge3P", "space_group": "P4mm", "share_of_atoms": 0.566, "formation_energy_eV_per_atom": -0.836, "structure_is_by_analogy": true}, {"formula": "Y5Ru19P12", "space_group": "P-62m", "share_of_atoms": 0.291, "formation_energy_eV_per_atom": -0.937, "structure_is_from": "the Materials Project"}, {"formula": "YP", "space_group": "Fm-3m", "share_of_atoms": 0.093, "formation_energy_eV_per_atom": -1.872, "structure_is_from": "the Materials Project"}, {"formula": "Ru2Ge3", "space_group": "Pbcn", "share_of_atoms": 0.051, "formation_energy_eV_per_atom": -0.326, "structure_is_from": "the Materials Project"}], "energy_above_that_mixture_meV_per_atom": -33}, "notes_on_the_results": {"notes": ["Through its 4 P, Y shares edges with 4 Y, and corners with 4 Y (Y–P–Y 132°). That count leaves out Ru and Ge.", "The formation energy is relative to hcp Y (ferromagnetic in r²SCAN, unlike the real metal; the moments lower that metal by about 40 meV per Y atom), hcp Ru, diamond Ge and black P (measured enthalpies usually start from red P or else from white P, which lies higher).", "The relaxed crystal is itself among the listed phases, one from OQMD.", "No lower state came from starting with parallel spins."]}, "run_times": {"relaxation_and_ground_state": ["The learned potential PET-MAD, first guess at the structure, which DFT may not use (5 atoms): 18 s on 4 vCPUs (AMD EPYC).", "r²SCAN single point, 5 runs (5 atoms): from 6 s (400 k-points, light settings) to 13 s (1,125 k-points) on 4 vCPUs (AMD EPYC), summing to 52 s.", "r²SCAN relaxation (5 atoms, 512 k-points, 6 steps): 16 s on 4 vCPUs (AMD EPYC).", "r²SCAN single point with band energies (5 atoms, 512 k-points, bands at 284 k-points): 24 s on 4 vCPUs (AMD EPYC).", "Together these used 7.3 vCPU-minutes."]}}